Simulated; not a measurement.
{"formula": "Ba3Ru2O7", "space_group": "Cmmm", "property": "magnetic ground state among collinear orders", "method": {"name": "r²SCAN+rVV10", "program": "dft", "known_error": "On oxides and halides that come out as metals without a U in our tests, it told rightly whether a magnet has a net moment or is an antiferromagnet in 25 of 44, and gave moments to 32 of 38 that have no magnetic order. Its competing phases and elements may have used any of our builds. Put on one zero, their energies agreed within 0.13 meV per atom in nine of ten, but about one magnetic run in fifty ended in another state."}, "notes": ["The moments are spins alone, and a site's is that within a sphere whose radius is about 0.4 of its atom's shortest bond. That holds only a third to three quarters of a 4d or 5d ion's spin.", "A label such as O1 counts that element's sites, in the structure's order.", "Without a U, r²SCAN+rVV10 can turn an insulating oxide or halide with moments into a metal.", "r²SCAN+rVV10 can give a metal moments that are too large, or that the real one lacks, and can choose the wrong order."], "caution": "Some of these results are doubtful; see the notes after them.", "structure": {"cell": {"a": 4.038, "b": 21.51, "c": 3.958}, "sites": [["Ba", "2a", 0, 0, 0], ["Ba", "4i", 0, 0.1803, 0], ["Ru", "4j", 0, 0.4059, 0.5], ["O", "2c", 0.5, 0, 0.5], ["O", "4i", 0, 0.4054, 0], ["O", "4j", 0, 0.094, 0.5], ["O", "4j", 0, 0.314, 0.5]], "relaxed_in": "r²SCAN+rVV10", "starting_structure": "a calculated one from the Alexandria database"}, "values": {"magnetic_order": "ferromagnetic", "kind_of_order_is_decided_in_this_method": false, "net_moment_μB_per_formula_unit": 4.2, "magnetisation_T": 0.29, "site_moments_μB": {"Ru": 1.16, "O1": 0.24, "O2": 0.17, "O3": 0.14, "O4": 0.1}, "spin_polarisation_at_fermi_level_percent": -78, "list_of_orders": [{"order": "spins opposed in none of the Ru–Ru pairs at 3.95 Å, none at 4.04 Å and all at 7.01 Å", "energy_meV_per_magnetic_atom": 0.0}, {"order": "parallel spins", "energy_meV_per_magnetic_atom": 0}, {"order": "spins opposed in half of the Ru–Ru pairs at 3.95 Å, none at 4.04 Å and none at 7.01 Å", "energy_meV_per_magnetic_atom": 20}, {"order": "spins opposed in none of the Ru–Ru pairs at 3.95 Å, 2/3 at 4.04 Å and half at 7.01 Å", "energy_meV_per_magnetic_atom": 56}, {"order": "spins opposed in all of the Ru–Ru pairs at 3.95 Å, all at 4.04 Å and half at 7.01 Å (0.8 μB on Ru)", "energy_meV_per_magnetic_atom": 185}]}, "ground_state": {"method": "r²SCAN+rVV10", "program": "dft", "energy_above_hull_meV_per_atom": 65}, "notes_on_the_results": {"notes": ["By their coarse meshes of k-points, the list's energies can be several meV off.", "The polarisation is averaged over about 0.1 eV, and is negative since it favours the minority spin.", "Another structure of this formula, one built by analogy with a form of Sr₃Ru₂O₇, in space group I4/mmm, lies 62 meV per atom below the crystal.", "The magnetic order is undecided, since the lowest states are too close to rank with confidence. One of them has opposed spins and no net moment, and the values are for another. The pairs that O bridges at over 140° are Ru–O–Ru at 3.96 Å (179°) and 4.04 Å (180°).", "This is the lowest state found from 14 collinear starts. The list's distances and energies, per Ru, are from rougher runs with fewer k-points, on the structure relaxed from parallel spins. With the two compared states relaxed and with the full k-points, the best other state lies 0.1 meV per Ru higher. The list leaves out further states, from +66 up.", "The ground state leaves out spin–orbit coupling, which is strong on Ru, and can change or remove the moments, and with them the order and any gap."]}}